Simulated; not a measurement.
{"formula": "TiMo5Ga2", "space_group": "P-4m2", "property": "optical response and colour of a metal", "method": {"name": "r²SCAN", "program": "dft", "known_error": "In our tests on 21 metals, its reflectance near 633 nm missed the measured one by 4 percentage points in the median, but by 19 to 28 in copper, TiN and AuAl₂, and in an earlier test by 38 in VN."}, "notes": ["The spectrum is that of independent particles, without local fields or spin–orbit coupling. The free electrons' damping isn't calculated, but taken as 0.1 eV. The transitions between bands are smeared by 0.1 eV, and their lifetimes, which would smooth peaks and dips, are left out.", "A reflectance is a flat surface's at normal incidence, and the colour is that of its mirror reflection in daylight. They and ε are means over polarisations. The film is free-standing and has that mean ε, and the sunlight is AM1.5G. The sphere is far smaller than the wavelength, and a value for a range is a mean over photon energy. The dip is the lowest clear local minimum from 390 to 750 nm, and its place is only rough.", "The lowest plasmon is taken as the first energy at which ε₁ rises through zero with an ε₂ under 2, or under 5 if that zero is sharp. The strongest peak of energy loss can lie far higher. Over 8 eV ε₁ often grazes zero, so the plasmon can be many eV wide, and another zero could have counted. Its energy hasn't been tested against measurement."], "values": {"unscreened_plasma_energy_of_free_electrons_eV": 2.72, "least_unscreened_plasma_energy_over_polarisations_eV": 2.53, "polarisation_of_plasmon_and_onset": "along c", "lowest_plasmon_eV": 21.21, "interband_onset_eV": null, "reflectance_percent": {"450 nm": 59, "550 nm": 57, "633 nm": 57, "650 nm": 58}, "permittivity_at_633_nm": {"ε1": 5.2, "ε2": 30}, "dip_in_reflectance": {"wavelength_nm": 480, "reflectance_percent": 56}, "interband_ε2": {"0.5 eV": 107, "0.75 eV": 66, "1 eV": 52, "1.25 eV": 41, "1.5 eV": 37, "2 eV": 29, "3 eV": 25, "5 eV": 11}, "colour_CIELAB": {"L*": 80, "a*": 1, "b*": -1, "C*": 2}, "sunlight_absorbed_by_an_opaque_piece_percent": 38, "daylight_through_a_10_nm_film_percent": 15, "width_of_hyperbolic_range_eV": 0.0, "absorption_of_a_small_sphere_in_water_um2_per_um3": {"400 to 700 nm": 8.8, "700 to 1350 nm": 3.6}, "mean_interband_ε2_from_800_to_2500_nm": 56}, "structure": {"cell": {"a": 4.968, "c": 4.91}, "sites": [["Ti", "1a", 0, 0, 0], ["Mo", "1d", 0, 0, 0.5], ["Mo", "4k", 0.2504, 0.5, 0.254], ["Ga", "2g", 0, 0.5, 0.7542]], "relaxed_in": "r²SCAN", "starting_structure": "a calculated one from the Open Quantum Materials Database"}, "ground_state": {"method": "r²SCAN", "program": "dft", "energy_above_hull_meV_per_atom": 5, "magnetic_order": "none"}, "notes_on_the_results": {"notes": ["The free electrons' plasma energy is 2.72 eV (2.5 across c and 3.1 along c). The plasmon is given for light polarised along c, where the crystal conducts best. That polarisation's ε₁ first rises through zero at 1.45 eV, but with an ε₂ of 32 that is too damped to count as a plasmon. The lowest zero that is sharp, or has little loss, is the plasmon at 21.21 eV.", "For light polarised along c, the ε₂ of the transitions between bands is already over 1 at 0.3 eV, the lowest energy that is looked at, so no onset is given. A clear window, in which it stays under 1 just above the plasmon, is looked for only where the plasmon lies under 5 eV.", "The absorption of a small sphere of it in water has no strong, clear peak between 0.5 and 5 eV, but rises to 46 μm² per μm³ by 5 eV. The sphere's plasmon needs ε₁ near −3.5 and a small ε₂.", "From 0.66 eV to 1.45 eV, ε₁ is negative for one polarisation and positive for another, and that is the widest of several such stretches. But to count as hyperbolic it has to be larger in size than ε₂ in both, and no such range is 0.05 eV wide. Within that stretch it comes nearest at 1.11 eV, where ε is 6.1 + 48i across c and −5.5 + 44i along c."]}, "run_times": {"this_property": ["r²SCAN single point with independent-particle optics (8 atoms, 490 k-points, 68 empty bands, k·p interpolation between the k-points): 20 min on 4 vCPUs (AMD EPYC)."]}}